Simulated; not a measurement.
{"formula": "CaNi2Sn2", "space_group": "P4/nmm", "property": "relaxed structure and formation energy", "method": {"name": "r²SCAN", "program": "dft", "known_error": "On alloys and other crystals with few anions or none in our tests, it missed measured formation enthalpies by 0.05 eV per atom and volumes by 1.5% on average. Its competing phases and elements may have used any of our builds. Put on one zero, their energies agreed within 0.13 meV per atom in nine of ten, but about one magnetic run in fifty ended in another state."}, "notes": ["A learned potential took the relaxation's first steps, and DFT finished it. No distortion of lower symmetry was looked for, except any that an order of spins or orbitals brings, so the crystal may be unstable against one.", "The values with spin–orbit coupling rest on a further run, with no atom moved. All the others leave it out.", "The hull is built from a list of measured and predicted phases of these elements, in the same method. Most of those were relaxed by a learned potential and then loosely by DFT, which in a few left the potential's cell as it was.", "In our tests the cohesive energies of 22 transition metals missed by 0.4 eV per atom on average, and a compound carries its elements' errors in proportion.", "The states at the Fermi level are averaged over about 0.1 eV.", "A label such as Ni1 counts that element's sites, in the structure's order.", "The formation energy is relative to fcc Ca, ferromagnetic fcc Ni and grey Sn.", "r²SCAN puts grey tin, the reference for Sn, about 0.1 eV per atom too far below white tin, the metal (against the real difference in Mehl et al., arXiv:2010.07168). So a metal's formation energy can be about 0.1 eV too high for each Sn atom, as our fit to measured intermetallics also finds, with a wide scatter. That changes its energy above the hull only where elemental Sn is a competing phase."], "values": {"formation_energy_eV_per_atom": -0.395, "energy_above_hull_meV_per_atom": 20, "cohesive_energy_eV_per_atom": 3.98, "band_gap_eV": 0.0, "states_at_fermi_level_per_eV_per_atom": 0.53, "unenhanced_sommerfeld_coefficient_mJ_per_K2_per_mol_of_atoms": 1.25, "density_g_per_cm3": 6.66, "volume_Å3_per_atom": 19.69, "magnetic_order": "none", "formation_energy_with_spin_orbit_eV_per_atom": -0.394, "band_gap_with_spin_orbit_eV": 0.0, "states_at_fermi_level_with_spin_orbit_per_eV_per_atom": 0.53, "dimensions_of_bonding": 3, "is_polar": false, "nearest_neighbours_Å": {"Ni–Sn": 2.52, "Ca–Ni": 3.3}, "neighbours": {"Ca": "8 Ni (4 at 3.30 and 4 at 3.36 Å) and 8 Sn (4 at 3.33 and 4 at 3.44 Å) [1 more Sn at 3.73 Å]", "Ni1": "4 Sn at 2.53 Å, 4 Ni at 3.10 Å and 4 Ca at 3.30 Å", "Ni2": "5 Sn (1 at 2.52 and 4 at 2.57 Å) and 4 Ca at 3.36 Å", "Sn1": "4 Ni at 2.57 Å, 4 Sn at 3.10 Å and 4 Ca at 3.44 Å [distorted cuboctahedron]", "Sn2": "5 Ni (1 at 2.52 and 4 at 2.53 Å) and 4 Ca at 3.33 Å [1 more Ca at 3.73 Å]"}, "lowest_mixture_of_other_formulas": [{"formula": "Ni3Sn2", "space_group": "Pnma", "share_of_atoms": 0.4, "formation_energy_eV_per_atom": -0.215, "structure_is_from": "the Materials Project"}, {"formula": "CaSn", "space_group": "Cmcm", "share_of_atoms": 0.32, "formation_energy_eV_per_atom": -0.75, "structure_is_from": "the Materials Project"}, {"formula": "CaNi4Sn2", "space_group": "I4/mcm", "share_of_atoms": 0.28, "formation_energy_eV_per_atom": -0.316, "structure_is_from": "the Materials Project"}], "energy_above_that_mixture_meV_per_atom": 20}, "structure": {"origin_choice": 2, "cell": {"a": 4.383, "c": 10.25}, "sites": [["Ca", "2c", 0.25, 0.25, 0.241], ["Ni", "2a", 0.75, 0.25, 0], ["Ni", "2c", 0.25, 0.25, 0.6313], ["Sn", "2b", 0.75, 0.25, 0.5], ["Sn", "2c", 0.25, 0.25, 0.8771]], "relaxed_in": "r²SCAN", "before_relaxation": {"source": "a calculated one from the Alexandria database", "space_group": "P4/nmm", "origin_choice": 2, "cell": {"a": 4.415, "c": 10.392}, "sites": [["Ca", "2c", 0.25, 0.25, 0.2405], ["Ni", "2a", 0.75, 0.25, 0], ["Ni", "2c", 0.25, 0.25, 0.6328], ["Sn", "2b", 0.75, 0.25, 0.5], ["Sn", "2c", 0.25, 0.25, 0.8771]]}}, "notes_on_the_results": {"notes": ["Another structure of this formula, one from Alexandria in space group C2/m, lies 3 meV per atom above the crystal, which counts as a tie, and its volume is about 2% larger.", "No lower state came from starting with parallel or opposed spins."]}, "run_times": {"relaxation_and_ground_state": ["The learned potential PET-OMat, first guess at the structure, which DFT may not use (10 atoms): 7 s on 4 vCPUs (AMD EPYC).", "r²SCAN single point, 9 runs (10 atoms): from 9 s (200 k-points, light settings) to 25 s (192 k-points, spin-polarised, light settings) on 4 vCPUs, summing to 2.4 min.", "r²SCAN single point, 3 runs (20 atoms, spin-polarised, light settings): from 14 s (98 k-points) to 38 s (96 k-points) on 16 vCPUs (Intel Xeon), summing to 75 s.", "r²SCAN relaxation (10 atoms, 196 k-points, 5 steps): 7 s on 16 vCPUs (Intel Xeon).", "r²SCAN single point with band energies (10 atoms, 256 k-points, bands at 115 k-points): 13 s on 16 vCPUs (Intel Xeon).", "r²SCAN single point with density of states (10 atoms, 147 k-points, 1,176-point k-mesh for the density of states): 11 s on 16 vCPUs (Intel Xeon).", "r²SCAN+SOC single point with density of states (10 atoms, 147 k-points, 1,176-point k-mesh for the density of states): 46 s on 16 vCPUs (Intel Xeon).", "Together these used 50 vCPU-minutes."]}}